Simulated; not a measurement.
{"material": "amorphous Al₅₀Hf₅₀ oxynitride with 18% N", "nominal_atomic_percent": {"Al": 19.19, "Hf": 19.19, "N": 11.09, "O": 50.53}, "how_its_cells_were_made": "The learned potential PET-MAD-S 1.6 cooled 6 melts of about 99 atoms (starting temperature 3900 to 4400 K) at 86 to 97 K/ps, with its pressure corrected to DFT's, to 45% of their starting temperature, and then to 300 K in a few ps. VASP, in r²SCAN+rVV10 without spin, then relaxed each glass's atoms and volume at 0 K. Springs kept the hot anions from pairing. So fast a quench leaves more disorder than a real glass has, and the composition may really crystallise or unmix.", "cells": 6, "density": {"method": "The volume that VASP's r²SCAN+rVV10 gave after the learned potential's quench.", "known_error": "It was 4% from the measured density (root mean square) in 45 oxide glasses and dense films.", "g_per_cm3": 6.87}, "thermal_conductivity": {"method": "Calculated by the harmonic theory of Allen and Feldman, in r²SCAN+rVV10 without spin, by our plane-wave PAW DFT code. That relaxed each cell's atoms again at its volume, to 0.003 eV/Å, and found its force constants by perturbation theory, at 500 eV and Γ. They were interpolated to 4×4×4 wavevectors, with the long-ranged forces of the Born charges. A mode's diffusivity sums its couplings to the others by the heat flux, and we gave that sum's delta function a Gaussian's standard deviation of 1.3 to 1.4 meV, which is four spacings of the lower half of the modes. The modes have Bose–Einstein statistics, and the structure is frozen at every temperature. Anharmonicity, the long free paths of sound waves, any electrons' heat and a film's interfaces are left out.", "known_error": "It usually reads low, and it failed its check on films. For about 55 bulk oxide glasses at room temperature, it gave a median 0.8 of the measured value, and 0.65 to 1.1 for eight in ten. About a quarter of those were measured as diffusivities, which we multiplied by our own heat capacities. For 19 oxide and nitride films the median was 0.8 too, but that range was 0.5 to 1.6, and it predicted the changes between one laboratory's films no better than assuming none. In–Zn and In–Ga–Zn oxides read 0.45 to 0.75, and no oxide of Hf or Zr could be checked. Other temperatures are nearly unchecked, and the cold values can be much lower still, as Si₃N₄'s was at 100 K.", "numerical_tests": "In tests on three to fourteen oxide cells each, other k-points, a higher cutoff or HSE06 moved the value at 300 K by under 2%. Twice the atoms moved Al₂O₃'s by 2%, and SiO₂'s by −1 ± 8%. VASP's force constants, with our own sum, agreed within 3% in two cells.", "at_300_k_w_per_m_k": 0.838, "its_standard_error_over_the_cells": 0.01, "by_cell_at_300_k_w_per_m_k": {"1": 0.847, "2": 0.876, "3": 0.876, "4": 0.809, "5": 0.816, "6": 0.805}, "thermal_diffusivity_at_300_k_mm2_per_s": 0.342, "by_temperature_w_per_m_k": {"100 K": 0.359, "150 K": 0.525, "200 K": 0.659, "250 K": 0.762, "300 K": 0.838, "400 K": 0.938, "500 K": 0.996, "600 K": 1.03}}, "minimum_thermal_conductivity": {"method": "Cahill and Pohl's formula, for comparison, with the speeds of sound from Voigt's averages of VASP's r²SCAN+rVV10 elastic constants. For those a learned potential proposed how the ions follow a strain.", "known_error": "For about 75 oxides and nitrides, the value at 300 K was a median 1.0 times the measured one, and 0.7 to 1.6 for eight in ten. Such cells' Young's moduli average about a fifth under the measured ones, so the speeds are probably a tenth low.", "longitudinal_and_transverse_speeds_km_per_s": [5.54, 2.99], "at_300_k_w_per_m_k": 1.1, "at_high_temperature_w_per_m_k": 1.2}, "thermodynamics": {"method": "Our harmonic sums over the same r²SCAN+rVV10 modes of our DFT code, at constant volume.", "known_error": "They weren't checked against measurements. They leave out anharmonicity, expansion, the glass transition and the configurational entropy.", "heat_capacity_j_per_g_k": {"100 K": 0.132, "150 K": 0.206, "200 K": 0.269, "250 K": 0.319, "300 K": 0.357, "400 K": 0.408, "500 K": 0.439, "600 K": 0.458}, "vibrational_entropy_at_300_k_j_per_k_and_mole_of_atoms": 17.1, "zero_point_energy_mev_per_atom": 78.6}, "vibrations": {"method": "Our sums over the same harmonic r²SCAN+rVV10 modes and Allen–Feldman diffusivities of our DFT code, with the cells pooled. A participation ratio is 1 where all atoms share a mode's energy equally.", "known_error": "They weren't checked against measurements. In four cells of various glasses, VASP's wavenumbers agreed within about 5 cm⁻¹ (root mean square). So small a cell describes the lowest band poorly, and overstates a localised mode's participation ratio.", "columns": ["per cent of the modes", "their mean diffusivity in mm²/s", "per cent of the conductivity at 300 K", "their mean participation ratio at Γ", "per cent of the infrared intensity at Γ, by the Born charges of every cell"], "by_wavenumber_per_cm": {"0 to 100": [7.4, 0.557, 17.0, 0.17, 0.7], "100 to 200": [15.1, 0.342, 20.6, 0.26, 4.2], "200 to 300": [13.7, 0.331, 16.8, 0.4, 9.1], "300 to 400": [13.3, 0.346, 15.3, 0.4, 14.3], "400 to 500": [12.9, 0.319, 11.9, 0.36, 16.9], "500 to 600": [12.1, 0.279, 8.1, 0.32, 20.8], "600 to 700": [9.6, 0.266, 5.1, 0.29, 16.1], "700 to 800": [8.6, 0.265, 3.6, 0.23, 10.7], "800 to 900": [5.6, 0.221, 1.5, 0.16, 5.2], "900 to 1000": [1.5, 0.135, 0.2, 0.08, 1.6], "1000 to 1100": [0.1, 0.078, 0.0, 0.03, 0.3]}}, "dielectric_response": {"method": "Perturbation theory in r²SCAN+rVV10 by our DFT code, on a shifted 2×2×2 mesh, with the ions' part from the harmonic modes at Γ. One soft mode can dominate that part in a cell, so these are medians over every cell.", "known_error": "These weren't themselves checked against measurements. In 356 oxide cells both constants were a median 2% above those of a method in VASP, whose static constant erred by about 25% against measured oxides. That one was 1.6 to 1.8 times too high for five of nine films with much La or Zr, and only 0.4 to 0.6 of the four highest measured constants, those of Nb₂O₅, SrTa₂O₆, LaLuO₃ and a bismuth borate.", "electronic_dielectric_constant": 4.08, "static_dielectric_constant": 15.2, "mean_born_charges_e": {"Al": 2.88, "Hf": 4.68, "N": -2.72, "O": -2.27}}, "run_times": ["r²SCAN+rVV10 relaxation, perturbation theory with a field and Allen–Feldman sums in our DFT code, 6 runs (99 atoms): 528 to 725 s each on 16 vCPUs (AMD EPYC)."]}